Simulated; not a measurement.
{"formula": "MgGa2F6", "space_group": "C2/c", "property": "surface energy and band edges", "of": {"face": "(1 1 -1)", "termination": "half a plane of Ga2F2, with Ga at 0.87 Å beneath it as cut"}, "method": {"name": "r²SCAN on a slab, with HSE06 for the band edges that are marked so", "program": "dft", "known_error": "In our tests on ten faces, ionisation energies were on average 0.4 eV off in HSE06 and 0.8 in r²SCAN, and up to 1.1 and 1.7 too low (MgO), and seven faces' affinities 0.3 and 0.4 eV off on average, and up to 0.9 and 1.2; the surface energy is untested."}, "notes": ["The band edges are the crystal's own, and leave out the face's states in the gap.", "The cut leaves half of one plane on each side, and a face that ends in a whole plane can have very different values.", "The cut breaks 9.3 Ga–F (1.89 to 2.03 Å), 3.1 Ga–Ga (2.39 Å) and 3.1 Mg–F (2.12 Å) bonds per nm², for the two new faces together.", "The slab is bare and stoichiometric. A learned potential (PET-OMat) chose its cut and starting positions, from which r²SCAN relaxed it, with its middle held. A reconstruction may have been missed.", "The remaining notes are on the crystal's structure and ground state.", "The gap of a halide in r²SCAN is typically 25 to 35% too narrow, by our tests."], "caution": "Some of these results are doubtful; see the notes after them.", "values": {"surface_energy_J_per_m2": 0.44, "ionisation_energy_eV": 7.33, "electron_affinity_eV": 2.68, "ionisation_energy_hse06_eV": 7.8, "electron_affinity_hse06_eV": 2.34, "gap_at_face_eV": 4.31, "filled_surface_states_above_valence_top_eV": 0.34, "tensile_surface_stress_averaged_over_directions_N_per_m": 0.5, "outer_atoms_move_out_from_slab_middle_A": {"Ga": 1.14, "F": 0.04}}, "structure": {"cell": {"a": 14.143, "b": 8.309, "c": 4.735, "beta": 107.28}, "sites": [["Mg", "4e", 0, 0.121, 0.25], ["Ga", "8f", 0.1977, 0.151, 0.8464], ["F", "8f", 0.0816, 0.0764, 0.9839], ["F", "8f", 0.095, 0.2447, 0.5397], ["F", "8f", 0.2571, 0.4413, 0.4581]], "relaxed_in": "r²SCAN", "starting_structure": "a calculated one from the Alexandria database", "slab": {"atoms": 90, "thickness_A": 20.6, "surface_cell": {"a": 8.2, "b": 8.35, "gamma": 70.6}}}, "ground_state": {"method": "r²SCAN", "program": "dft", "energy_above_hull_meV_per_atom": 94, "magnetic_order": "none"}, "notes_on_the_results": {"notes": ["Relaxing forms new Ga–F bonds of 1.88 Å in place of severed ones.", "It moves F atoms by up to 3.2 Å, so the values are of a face that has rearranged, and may no longer end as it was cut.", "Another cut of this face gives 0.35 J/m²."]}, "run_times": {"this_property": ["The learned potential PET-OMat, first guess at the structure, which DFT may not use (18 atoms): 12 s on 4 vCPUs (AMD EPYC).", "The learned potential PET-OMat, screening and relaxations of candidate slabs, 3 runs (at most 128 atoms): from 3.6 min (1 face) to 8.6 min (14 faces) on 16 vCPUs (AMD EPYC), summing to 17 min.", "r²SCAN relaxation in a fixed cell, 10 runs (cell with vacuum): from 35 s (54 atoms, 4 k-points, 6 steps) to 75 s (54 atoms, 4 k-points, 17 steps) on 16 vCPUs (Intel Xeon), summing to 8.7 min.", "r²SCAN single point, 14 runs (cell with vacuum): from 16 s (54 atoms, 4 k-points) to 1.9 min (90 atoms, 9 k-points) on 16 vCPUs (Intel Xeon), summing to 8.8 min.", "r²SCAN single point, 4 runs: from 18 s (18 atoms, 54 k-points) to 24 s (54 atoms, 3 k-points, cell with vacuum) on 4 vCPUs (Intel Xeon), summing to 84 s.", "r²SCAN single point with band energies, 5 runs (90 atoms, cell with vacuum): from 1.9 min (9 k-points, bands at 20 k-points) to 2.4 min (9 k-points, bands at 17 k-points) on 16 vCPUs (Intel Xeon), summing to 10 min.", "r²SCAN single point with band energies, 2 runs (18 atoms, bands at 1 k-point): 12 s (30 k-points) and 12 s (36 k-points) on 4 vCPUs (Intel Xeon).", "HSE06 single point with band energies (18 atoms, 30 k-points, bands at 2 k-points): 29 s on 16 vCPUs (Intel Xeon).", "HSE06 single point, 5 runs (54 atoms, cell with vacuum): from 88 s to 2.8 min (both of those: 4 k-points) on 16 vCPUs (Intel Xeon), summing to 10 min.", "Together these used 15 vCPU-hours.", "These runs were for 5 cuts of its faces together."]}}